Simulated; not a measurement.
{"formula": "PrTeCl", "space_group": "P4/nmm", "property": "surface energy and band edges", "of": {"face": "(0 0 1)", "termination": "half a plane of Cl, with Pr at 1.97 Å beneath it as cut"}, "method": {"name": "r²SCAN+rVV10 on a slab, with HSE06 for the band edges that are marked so", "program": "our DFT code", "known_error": "In our tests on ten faces, ionisation energies were on average 0.4 eV off in HSE06 and 0.8 in r²SCAN, and up to 1.1 and 1.7 too low (MgO), and seven faces' affinities 0.3 and 0.4 eV off on average, and up to 0.9 and 1.2; the surface energy is untested."}, "notes": ["The cut leaves half of one plane on each side, and a face that ends in a whole plane can have very different values.", "The cut breaks 19.9 Pr–Cl (2.99 Å) bonds per nm², for the two new faces together.", "The band edges leave out the 4f levels of Pr, which may really lie in the gap and set the ionisation energy or the affinity.", "The slab is bare and stoichiometric. A learned potential (PET-OMat) chose its cut and starting positions, from which r²SCAN+rVV10 relaxed it, with its middle held. A reconstruction may have been missed.", "The remaining notes are on the crystal's structure and ground state.", "Pr is calculated as trivalent, with its 4f electrons held in the core, so their moment and levels are left out. Its PAW file is pslibrary's, regenerated with an added f projector that was set by agreement with VASP.", "With spin–orbit coupling a gap in r²SCAN+rVV10 is usually too narrow, so it needn't be nearer the real one than the gap without.", "The ground state's values with spin–orbit coupling are our DFT code's without it, plus the changes that VASP finds in r²SCAN, since our DFT code can't add it with our PAW files that hold 4f electrons in the core."], "caution": "The crystal's structure or ground state is in some doubt; see the notes after the results.", "values": {"surface_energy_J_per_m2": 0.63, "ionisation_energy_eV": 5.92, "electron_affinity_eV": 5.19, "ionisation_energy_hse06_eV": 6.11, "electron_affinity_hse06_eV": 5.1, "gap_at_face_eV": 0.73, "tensile_surface_stress_averaged_over_directions_N_per_m": 1.7, "outer_atoms_move_out_from_slab_middle_A": {"Cl": -0.17}}, "structure": {"origin_choice": 2, "cell": {"a": 4.484, "c": 8.239}, "sites": [["Pr", "2c", 0.25, 0.25, 0.2397], ["Te", "2c", 0.25, 0.25, 0.6363], ["Cl", "2a", 0.75, 0.25, 0]], "relaxed_in": "r²SCAN+rVV10", "starting_structure": "a calculated one from the Materials Project", "slab": {"atoms": 18, "thickness_A": 24.7, "surface_cell": {"a": 4.48, "b": 4.48, "gamma": 90.0}}}, "ground_state": {"method": "r²SCAN+rVV10", "program": "our DFT code", "energy_above_hull_meV_per_atom": 0, "magnetic_order_without_4f_moments": "none"}, "notes_on_the_results": {"notes": ["The values leave out spin–orbit coupling, which takes the crystal's gap from 0.73 to 0.43 eV, and can move both band edges.", "Another cut of this face gives 0.58 J/m².", "The remaining notes are on the crystal's structure and ground state.", "The ground state's band edges weren't searched for again with spin–orbit coupling, so its gap with that may be too wide.", "At its size, the gap in r²SCAN+rVV10 is typically 20 to 40% too narrow, by our tests, and can be under half the real one."]}, "run_times": {"this_property": ["The learned potential PET-OMat, first guess at the structure, which DFT may not use (6 atoms): 9 s on 4 vCPUs (AMD EPYC).", "The learned potential PET-OMat, screening and relaxations of candidate slabs, 4 runs (at most 128 atoms): from 19 s (1 face) to 4.5 min (12 faces) on 16 vCPUs (AMD EPYC), summing to 6.1 min.", "Our DFT code, r²SCAN+rVV10 relaxation in a fixed cell, 8 runs (cell with vacuum): from 8 s (12 atoms, 25 k-points, 4 steps) to 45 s (42 atoms, 16 k-points, 6 steps) on 16 vCPUs, summing to 3.1 min.", "Our DFT code, r²SCAN+rVV10 single point, 9 runs: from 7 s (6 atoms, 245 k-points) to 31 s (24 atoms, 8 k-points, cell with vacuum) on 4 vCPUs, summing to 2.3 min.", "Our DFT code, r²SCAN+rVV10 single point, 6 runs (cell with vacuum): from 10 s (18 atoms, 49 k-points) to 32 s (42 atoms, 15 k-points) on 16 vCPUs, summing to 2.0 min.", "Our DFT code, r²SCAN+rVV10 single point with band energies, 4 runs (cell with vacuum): from 13 s (18 atoms, 49 k-points, bands at 23 k-points) to 47 s (42 atoms, 15 k-points, bands at 15 k-points) on 16 vCPUs (AMD EPYC), summing to 2.1 min.", "Our DFT code, r²SCAN+rVV10 single point with band energies, 2 runs (6 atoms, bands at 1 k-point): 9 s (108 k-points) and 9 s (128 k-points) on 4 vCPUs (Intel Xeon).", "Our DFT code, HSE06 single point, 5 runs: from 21 s (6 atoms, 108 k-points) to 28 min (30 atoms, 9 k-points, cell with vacuum) on 16 vCPUs, summing to 45 min.", "Together these used 16 vCPU-hours.", "These runs were for 4 cuts of its faces together."]}}